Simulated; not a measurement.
{"formula": "ZnIn2CrF6", "space_group": "I4/mmm", "property": "Bader charges", "method": {"name": "r²SCAN+U (U = 1 eV on Cr), with Bader's analysis of the density", "program": "our DFT code", "known_error": "In our tests on over 100 crystals, our DFT code's and VASP's mean charges of an element differed by 0.01 e in the median, and by about 0.3 e at most, in perchlorates, where our DFT code's match a calculation with all the electrons."}, "notes": ["A Bader charge is not an oxidation state: in a salt it's usually smaller, and in an alloy it also counts how the atoms share the space.", "Our own script averages the atoms' charges, and gives any maximum of the density on a bond between two like atoms of a non-metal or metalloid to those atoms.", "The remaining notes are on the crystal's structure and ground state.", "In our tests on five chlorides and bromides, the gap in r²SCAN with a U was up to 1.5 eV too narrow. We have tested no fluoride, whose gap may be several eV too narrow.", "r²SCAN+U can choose the wrong magnetic order, or give one to a crystal that really has none."], "caution": "The crystal's structure or ground state is in some doubt; see the notes after the results.", "values": {"mean_charges_e": {"Zn": 1.52, "In": 0.94, "Cr": 1.59, "F": -0.83}, "mean_basin_volumes_Å3": {"Zn": 8.5, "In": 24.2, "Cr": 10.4, "F": 13.3}}, "structure": {"cell": {"a": 5.75, "c": 8.913}, "sites": [["Zn", "2a", 0, 0, 0], ["In", "4d", 0, 0.5, 0.25], ["Cr", "2b", 0, 0, 0.5], ["F", "4e", 0, 0, 0.222], ["F", "8h", 0.2554, 0.2554, 0]], "relaxed_in": "r²SCAN+U (U = 1 eV on Cr)", "starting_structure": "a calculated one from the Alexandria database"}, "ground_state": {"method": "r²SCAN+U", "program": "our DFT code", "energy_above_hull_meV_per_atom": 99, "magnetic_order": "ferromagnetic", "kind_of_order_is_decided_in_this_method": false}, "notes_on_the_results": {"notes": ["The remaining notes are on the crystal's structure and ground state.", "The magnetic order is undecided, since the lowest states are too close to rank with confidence.", "The gap depends on the order: in r²SCAN+U and on the same k-points, another state, with opposed spins and no net moment, has a gap that is 0.15 eV wider."]}, "run_times": {"this_property": ["Our DFT code, r²SCAN+U single point with Bader charges (10 atoms, 8×8×8 k-mesh, spin-polarised): 43 s on 4 vCPUs (AMD EPYC)."]}}